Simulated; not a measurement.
{"material": "Y on H-terminated diamond(111)", "family": "contacts to diamond", "design": {"semiconductor": "diamond", "face": "(111)", "contact": "Y", "termination": "H"}, "name": "Y on H-terminated diamond(111)", "semiconductor": "diamond", "semiconductor_face": "(111)", "contact": "Y", "contact_structure": "hcp", "contact_space_group": "P6_3/mmc", "spin": "none, so any magnetic order is left out", "terminating_element": "H", "segregated_element": null, "method": "Periodic cells of alternating semiconductor and contact, each with two interfaces and its own orientation of the contact, which takes the strain. The learned potential PET-MAD chose each cell's endings and arrangement. Our DFT code then relaxed all but the semiconductor's middle in r²SCAN (PAW, 480 eV). A barrier joins r²SCAN's Fermi level to the bulk's HSE06 band edges through the electrostatic potential in that middle, with spin–orbit coupling in the valence edge. It and the interface energy are means of the cell's two interfaces. The interface energy is against the bulk semiconductor and the strained contact, whose strain energy is the learned potential's, at the chemical potentials given, which are in the middle of any range that is left free, and against the pure element for any added atoms. That with no reservoir has each cell at the potentials that favour it least, of those that the two crystals allow. A relaxation has settled once its forces are under 0.12 eV/Å and the next step promises under 0.03 eV, or once they are under 0.35 eV/Å and two steps have gained under 0.03 eV.", "check_against_measurements": {"summary": "This method failed its comparison with measurements on such contacts. Against published hole barriers of 38 contacts on bare or terminated diamond, it was 0.62 eV off (root mean square), and 0.31 eV too high on average. The difference between two contacts or terminations was 0.66 eV off, which ties with the 0.67 eV of predicting none. Compounds and interface energies are unchecked. That comparison came before terminated faces were made to keep their order, and a rerun of most of those cases was no better. The calculated gap is 5.30 eV, against a measured 5.47 (as quoted by Baumann and Nemanich, Journal of Applied Physics 83, 2072, 1998). So these values are this method's, and aren't known to be a real contact's.", "properties": {}}, "notes": ["the interface energy includes the added atoms' binding, against their own gas or crystal, so it can be negative", "every interface is clean and at 0 K; the search lets the outer 3 to 4 Å of each crystal mix, which for a reactive metal can take up most or all of the contact, as that may be only 11 Å thick", "the search is short and can miss the lowest arrangement, and the barriers have no image lowering or band bending", "the k-mesh is shifted to leave out the zone's centre, so states at a band's very edge aren't sampled; a negative barrier means that the Fermi level lies in the band, and its size is rough", "VASP supplied the band edges' small steps from the k-mesh to the true extrema, and the spin–orbit shift", "each face has one terminating atom for each of its outer atoms, and the search favoured arrangements that keep that layer on it under the contact"], "electron_barrier_eV": 3.67, "hole_barrier_eV": 1.62, "hse06_band_gap_eV": 5.3, "interface_energy_J_per_m2": 0.01, "interface_energy_with_no_reservoir_J_per_m2": 0.01, "values_are": "means over the cells", "cells_without_a_result": 0, "barrier_standard_error_eV": 0.1, "barrier_standard_error_is": "from the 0.14 eV by which such a contact's cells usually scatter", "chemical_potentials_against_the_elements_eV": {"C": 0.0, "Y": 0.0}, "cells": [{"contact_face": "(0001)", "contact_strains_percent": [2.5, 2.5], "area_angstrom2": 49.4, "formula": "C180H18Y24", "electron_barrier_eV": 3.73, "hole_barrier_eV": 1.57, "interface_energy_J_per_m2": 0.02, "k_mesh": [4, 4, 1], "largest_force_eV_per_angstrom": 0.184, "relaxation_settled": true, "thickest_mixed_layer_angstrom": 0.0, "contact_atoms": 24, "contact_atoms_over_3.6_angstrom_from_the_semiconductors": 24, "structure_from_the_learned_potential": {"lattice_angstrom": [[7.553, 0.0, 0.0], [-3.777, 6.541, 0.0], [2.004, 0.201, 40.739]], "species": ["Y", "Y", "Y", "Y", "Y", "Y", "Y", "Y", "H", "H", "H", "H", "H", "H", "H", "H", "H", "C", "C", "C", "C", "C", "C", "C", "C", "C", "C", "C", "C", "C", "C", "C", "C", "C", "C", "C", "C", "C", "C", "C", "C", "C", "C", "C", "C", "C", "C", "C", "C", "C", "C", "C", "C", "C", "C", "C", "C", "C", "C", "C", "C", "C", "C", "C", "C", "C", "C", "C", "C", "C", "C", "C", "C", "C", "C", "C", "C", "C", "C", "C", "C", "C", "C", "C", "C", "C", "C", "C", "C", "C", "C", "C", "C", "C", "C", "C", "C", "C", "C", "C", "C", "C", "C", "C", "C", "C", "C", "C", "C", "C", "C", "C", "C", "C", "C", "C", "C", "C", "C", "C", "C", "C", "C", "C", "C", "C", "C", "C", "C", "C", "C", "C", "C", "C", "C", "C", "C", "C", "C", "C", "C", "C", "C", "C", "C", "C", "C", "C", "C", "C", "C", "C", "C", "C", "C", "C", "C", "C", "C", "C", "C", "C", "C", "C", "C", "C", "C", "C", "C", "C", "C", "C", "C", "C", "C", "C", "C", "C", "C", "C", "C", "C", "C", "C", "C", "C", "C", "C", "C", "C", "C", "C", "C", "C", "C", "C", "C", "H", "H", "H", "H", "H", "H", "H", "H", "H", "Y", "Y", "Y", "Y", "Y", "Y", "Y", "Y", "Y", "Y", "Y", "Y", "Y", "Y", "Y", "Y"], "cartesian_positions_angstrom": [[3.413, 0.517, -17.163], [5.303, 3.788, -17.157], [7.19, 0.52, -17.157], [1.524, 3.788, -17.162], [3.419, 2.688, -14.482], [-2.249, 5.966, -14.464], [1.524, 5.97, -14.483], [-0.361, 2.695, -14.466], [5.036, 4.357, -11.609], [6.292, 2.176, -11.616], [3.778, 2.178, -11.612], [0.006, 4.37, -11.614], [5.038, 0.007, -11.614], [1.266, 2.174, -11.617], [2.521, 4.368, -11.615], [-1.248, 6.542, -11.615], [-0.003, -0.0, -11.615], [5.037, 4.358, -10.5], [-1.254, 2.182, -10.504], [0.003, 4.36, -10.505], [3.773, 2.182, -10.498], [1.262, 2.176, -10.508], [2.519, 4.364, -10.506], [5.037, 0.004, -10.501], [-3.773, 6.541, -10.506], [-1.255, 6.54, -10.504], [5.037, 2.902, -10.025], [1.261, 5.09, -10.029], [0.007, 2.907, -10.026], [6.299, 0.728, -10.027], [1.263, 0.725, -10.023], [3.778, 0.728, -10.021], [3.778, 5.087, -10.026], [-1.256, 5.086, -10.026], [2.515, 2.911, -10.024], [5.036, 2.906, -8.477], [1.26, 5.089, -8.481], [0.004, 2.908, -8.477], [3.778, 5.087, -8.479], [6.299, 0.726, -8.479], [1.262, 0.726, -8.474], [-1.257, 5.085, -8.478], [3.777, 0.728, -8.474], [2.519, 2.91, -8.477], [1.261, 3.638, -7.965], [2.52, 5.814, -7.967], [5.04, 1.452, -7.967], [3.779, 3.635, -7.965], [-1.257, 3.631, -7.967], [-2.516, 5.812, -7.962], [2.52, 1.457, -7.961], [0.002, 5.814, -7.967], [0.002, 1.455, -7.966], [1.259, 3.635, -6.421], [2.519, 5.814, -6.423], [5.038, 1.454, -6.424], [3.779, 3.634, -6.423], [-2.516, 5.812, -6.419], [-1.258, 3.633, -6.425], [0.002, 5.815, -6.424], [2.519, 1.454, -6.417], [0.002, 1.454, -6.422], [6.296, 2.181, -5.914], [3.781, 2.181, -5.912], [3.778, 6.542, -5.91], [-1.256, 6.54, -5.91], [5.038, 4.358, -5.908], [1.26, 2.182, -5.91], [5.037, 0.001, -5.912], [-0.001, 4.361, -5.91], [2.52, 4.36, -5.911], [0.002, 0.0, -4.37], [3.777, 2.178, -4.372], [-1.26, 2.178, -4.372], [2.516, 0.001, -4.368], [-2.515, 4.361, -4.366], [1.26, 2.18, -4.369], [0.002, 4.359, -4.369], [5.036, 0.004, -4.371], [2.517, 4.361, -4.369], [5.035, 2.906, -3.856], [3.778, 5.088, -3.856], [6.297, 0.725, -3.856], [-0.001, 2.904, -3.856], [-1.255, 5.088, -3.856], [1.258, 0.728, -3.854], [2.52, 2.906, -3.855], [1.258, 5.091, -3.856], [3.776, 0.727, -3.854], [5.036, 2.907, -2.313], [3.777, 5.088, -2.313], [6.294, 0.727, -2.313], [0.0, 2.907, -2.313], [-1.259, 5.088, -2.313], [1.259, 0.727, -2.313], [2.518, 2.907, -2.313], [1.259, 5.088, -2.313], [3.777, 0.727, -2.313], [-1.259, 3.634, -1.799], [-2.518, 5.814, -1.799], [0.0, 1.454, -1.799], [1.259, 3.634, -1.799], [0.0, 5.814, -1.799], [2.518, 1.454, -1.799], [3.777, 3.634, -1.799], [2.518, 5.814, -1.799], [5.036, 1.454, -1.799], [-1.259, 3.634, -0.257], [-2.518, 5.814, -0.257], [0.0, 1.454, -0.257], [1.259, 3.634, -0.257], [0.0, 5.814, -0.257], [2.518, 1.454, -0.257], [3.777, 3.634, -0.257], [2.518, 5.814, -0.257], [5.036, 1.454, -0.257], [0.0, 4.361, 0.257], [-1.259, 6.541, 0.257], [1.259, 2.18, 0.257], [2.518, 4.361, 0.257], [1.259, 6.541, 0.257], [3.777, 2.18, 0.257], [5.036, 4.361, 0.257], [0.0, 0.0, 0.257], [-1.259, 2.18, 0.257], [0.0, 4.361, 1.799], [-1.259, 6.541, 1.799], [1.259, 2.18, 1.799], [2.518, 4.361, 1.799], [1.259, 6.541, 1.799], [3.777, 2.18, 1.799], [5.036, 4.361, 1.799], [0.0, 0.0, 1.799], [-1.259, 2.18, 1.799], [1.259, 5.088, 2.313], [3.777, 0.727, 2.313], [2.518, 2.907, 2.313], [3.777, 5.088, 2.313], [6.294, 0.727, 2.313], [5.036, 2.907, 2.313], [-1.259, 5.088, 2.313], [1.259, 0.727, 2.313], [0.0, 2.907, 2.313], [1.261, 5.09, 3.855], [3.778, 0.728, 3.855], [2.519, 2.911, 3.856], [3.775, 5.086, 3.856], [6.294, 0.728, 3.855], [5.036, 2.909, 3.855], [-1.258, 5.09, 3.855], [1.26, 0.729, 3.856], [0.001, 2.909, 3.855], [2.519, 1.456, 4.365], [1.259, 3.636, 4.366], [-2.518, 5.815, 4.362], [5.037, 1.456, 4.368], [0.002, 5.815, 4.365], [-1.258, 3.636, 4.365], [-0.0, 1.456, 4.365], [3.778, 3.635, 4.368], [2.519, 5.816, 4.366], [2.517, 1.457, 5.907], [-2.518, 5.814, 5.905], [-0.005, 5.814, 5.908], [1.257, 3.634, 5.909], [-1.258, 3.639, 5.908], [5.032, 1.452, 5.911], [-0.002, 1.453, 5.908], [3.772, 3.632, 5.909], [2.517, 5.816, 5.909], [6.292, 2.183, 6.413], [2.516, 4.362, 6.421], [1.255, 6.539, 6.419], [3.776, 2.18, 6.419], [1.256, 2.18, 6.419], [-3.776, 6.541, 6.419], [0.0, 4.362, 6.423], [-2.521, 4.36, 6.416], [-1.262, 6.545, 6.422], [2.518, 4.36, 7.974], [3.774, 2.181, 7.967], [3.775, 6.542, 7.971], [5.033, 0.001, 7.972], [6.295, 2.182, 7.966], [0.0, 4.364, 7.974], [1.257, 2.184, 7.971], [5.035, 4.363, 7.969], [-1.258, 6.544, 7.975], [1.257, 0.729, 8.438], [1.26, 5.09, 8.449], [2.517, 2.906, 8.447], [3.777, 0.73, 8.446], [-1.261, 5.089, 8.447], [3.776, 5.089, 8.447], [-0.002, 2.909, 8.446], [6.293, 0.729, 8.439], [5.034, 2.908, 8.435], [1.262, 0.728, 9.551], [1.268, 5.093, 9.559], [2.513, 2.908, 9.558], [3.774, 0.727, 9.555], [-1.267, 5.097, 9.557], [3.777, 5.093, 9.559], [-0.0, 2.9, 9.558], [5.041, 2.912, 9.544], [6.297, 0.73, 9.55], [5.411, 0.705, 12.37], [-0.253, 3.982, 12.354], [3.52, 3.981, 12.353], [1.626, 0.707, 12.38], [5.412, 2.9, 15.044], [-0.255, 6.168, 15.053], [1.632, 2.9, 15.049], [3.52, 6.167, 15.053], [-0.251, 3.988, 17.916], [1.637, 0.718, 17.917], [3.526, 3.988, 17.915], [5.414, 0.718, 17.916], [5.414, 2.9, 20.717], [3.526, 6.17, 20.717], [1.637, 2.9, 20.718], [-0.251, 6.17, 20.718]]}, "structure_relaxed_in_r2scan": {"lattice_angstrom": [[7.553, 0.0, 0.0], [-3.777, 6.541, 0.0], [1.958, 0.193, 41.665]], "species": ["Y", "Y", "Y", "Y", "Y", "Y", "Y", "Y", "H", "H", "H", "H", "H", "H", "H", "H", "H", "C", "C", "C", "C", "C", "C", "C", "C", "C", "C", "C", "C", "C", "C", "C", "C", "C", "C", "C", "C", "C", "C", "C", "C", "C", "C", "C", "C", "C", "C", "C", "C", "C", "C", "C", "C", "C", "C", "C", "C", "C", "C", "C", "C", "C", "C", "C", "C", "C", "C", "C", "C", "C", "C", "C", "C", "C", "C", "C", "C", "C", "C", "C", "C", "C", "C", "C", "C", "C", "C", "C", "C", "C", "C", "C", "C", "C", "C", "C", "C", "C", "C", "C", "C", "C", "C", "C", "C", "C", "C", "C", "C", "C", "C", "C", "C", "C", "C", "C", "C", "C", "C", "C", "C", "C", "C", "C", "C", "C", "C", "C", "C", "C", "C", "C", "C", "C", "C", "C", "C", "C", "C", "C", "C", "C", "C", "C", "C", "C", "C", "C", "C", "C", "C", "C", "C", "C", "C", "C", "C", "C", "C", "C", "C", "C", "C", "C", "C", "C", "C", "C", "C", "C", "C", "C", "C", "C", "C", "C", "C", "C", "C", "C", "C", "C", "C", "C", "C", "C", "C", "C", "C", "C", "C", "C", "C", "C", "C", "C", "C", "H", "H", "H", "H", "H", "H", "H", "H", "H", "Y", "Y", "Y", "Y", "Y", "Y", "Y", "Y", "Y", "Y", "Y", "Y", "Y", "Y", "Y", "Y"], "cartesian_positions_angstrom": [[3.426, 0.519, -17.716], [5.313, 3.79, -17.718], [7.202, 0.518, -17.718], [1.536, 3.788, -17.716], [3.42, 2.704, -14.982], [-2.242, 5.974, -14.988], [1.536, 5.969, -14.984], [-0.355, 2.701, -14.988], [5.035, 4.356, -11.62], [6.295, 2.181, -11.621], [3.776, 2.179, -11.623], [-0.002, 4.361, -11.618], [5.033, 0.002, -11.62], [1.263, 2.178, -11.616], [2.521, 4.36, -11.619], [-1.258, 6.542, -11.62], [0.0, 0.002, -11.618], [5.036, 4.361, -10.514], [-1.258, 2.182, -10.515], [0.0, 4.361, -10.512], [3.777, 2.181, -10.515], [1.26, 2.18, -10.51], [2.52, 4.362, -10.513], [5.036, -0.0, -10.513], [-3.776, 6.541, -10.512], [-1.259, 6.541, -10.513], [5.036, 2.907, -10.03], [1.26, 5.088, -10.028], [0.0, 2.908, -10.025], [6.295, 0.728, -10.029], [1.259, 0.726, -10.026], [3.777, 0.728, -10.031], [3.778, 5.087, -10.026], [-1.259, 5.088, -10.026], [2.519, 2.908, -10.028], [5.036, 2.906, -8.48], [1.259, 5.089, -8.478], [-0.001, 2.906, -8.475], [3.778, 5.087, -8.476], [6.293, 0.728, -8.479], [1.259, 0.728, -8.475], [-1.261, 5.086, -8.477], [3.778, 0.728, -8.48], [2.518, 2.907, -8.477], [1.258, 3.635, -7.97], [2.518, 5.816, -7.969], [5.035, 1.454, -7.965], [3.778, 3.633, -7.968], [-1.26, 3.633, -7.967], [-2.518, 5.815, -7.966], [2.519, 1.453, -7.965], [-0.002, 5.815, -7.969], [-0.002, 1.453, -7.966], [1.261, 3.634, -6.427], [2.519, 5.814, -6.426], [5.037, 1.454, -6.423], [3.778, 3.633, -6.425], [-2.517, 5.813, -6.424], [-1.26, 3.634, -6.425], [0.002, 5.815, -6.425], [2.52, 1.452, -6.422], [-0.0, 1.452, -6.423], [6.296, 2.181, -5.91], [3.778, 2.181, -5.909], [3.777, 6.54, -5.91], [-1.258, 6.539, -5.91], [5.035, 4.361, -5.909], [1.259, 2.18, -5.912], [5.038, -0.0, -5.911], [0.001, 4.36, -5.914], [2.519, 4.361, -5.912], [-0.002, -0.001, -4.368], [3.775, 2.18, -4.367], [-1.262, 2.179, -4.368], [2.517, 0.0, -4.367], [-2.519, 4.361, -4.367], [1.258, 2.178, -4.367], [-0.001, 4.361, -4.37], [5.034, 0.001, -4.369], [2.519, 4.362, -4.369], [5.034, 2.907, -3.854], [3.776, 5.088, -3.853], [6.292, 0.726, -3.854], [-0.003, 2.906, -3.856], [-1.26, 5.088, -3.854], [1.257, 0.724, -3.854], [2.517, 2.909, -3.855], [1.259, 5.089, -3.856], [3.776, 0.727, -3.855], [5.036, 2.907, -2.313], [3.777, 5.088, -2.313], [6.294, 0.727, -2.313], [0.0, 2.907, -2.313], [-1.259, 5.088, -2.313], [1.259, 0.727, -2.313], [2.518, 2.907, -2.313], [1.259, 5.088, -2.313], [3.777, 0.727, -2.313], [-1.259, 3.634, -1.799], [-2.518, 5.814, -1.799], [0.0, 1.454, -1.799], [1.259, 3.634, -1.799], [0.0, 5.814, -1.799], [2.518, 1.454, -1.799], [3.777, 3.634, -1.799], [2.518, 5.814, -1.799], [5.036, 1.454, -1.799], [-1.259, 3.634, -0.257], [-2.518, 5.814, -0.257], [0.0, 1.454, -0.257], [1.259, 3.634, -0.257], [0.0, 5.814, -0.257], [2.518, 1.454, -0.257], [3.777, 3.634, -0.257], [2.518, 5.814, -0.257], [5.036, 1.454, -0.257], [0.0, 4.361, 0.257], [-1.259, 6.541, 0.257], [1.259, 2.18, 0.257], [2.518, 4.361, 0.257], [1.259, 6.541, 0.257], [3.777, 2.18, 0.257], [5.036, 4.361, 0.257], [0.0, 0.0, 0.257], [-1.259, 2.18, 0.257], [0.0, 4.361, 1.799], [-1.259, 6.541, 1.799], [1.259, 2.18, 1.799], [2.518, 4.361, 1.799], [1.259, 6.541, 1.799], [3.777, 2.18, 1.799], [5.036, 4.361, 1.799], [0.0, 0.0, 1.799], [-1.259, 2.18, 1.799], [1.259, 5.088, 2.313], [3.777, 0.727, 2.313], [2.518, 2.907, 2.313], [3.777, 5.088, 2.313], [6.294, 0.727, 2.313], [5.036, 2.907, 2.313], [-1.259, 5.088, 2.313], [1.259, 0.727, 2.313], [0.0, 2.907, 2.313], [1.263, 5.09, 3.856], [3.782, 0.729, 3.856], [2.521, 2.909, 3.854], [3.781, 5.09, 3.853], [6.299, 0.73, 3.854], [5.041, 2.91, 3.854], [-1.254, 5.089, 3.855], [1.262, 0.729, 3.854], [0.004, 2.91, 3.855], [2.522, 1.455, 4.368], [1.263, 3.636, 4.368], [-2.514, 5.816, 4.366], [5.04, 1.457, 4.369], [0.004, 5.816, 4.365], [-1.255, 3.636, 4.368], [0.004, 1.457, 4.368], [3.781, 3.636, 4.368], [2.522, 5.816, 4.367], [2.52, 1.455, 5.91], [-2.516, 5.815, 5.908], [0.001, 5.815, 5.908], [1.259, 3.636, 5.91], [-1.257, 3.634, 5.91], [5.035, 1.455, 5.911], [0.002, 1.455, 5.91], [3.779, 3.634, 5.911], [2.519, 5.814, 5.91], [6.295, 2.18, 6.423], [2.52, 4.36, 6.422], [1.26, 6.543, 6.421], [3.778, 2.182, 6.424], [1.261, 2.182, 6.423], [-3.776, 6.543, 6.425], [0.0, 4.362, 6.42], [-2.516, 4.361, 6.423], [-1.258, 6.543, 6.423], [2.522, 4.363, 7.973], [3.782, 2.183, 7.973], [3.78, 6.543, 7.974], [5.039, 0.004, 7.971], [6.297, 2.185, 7.972], [0.002, 4.363, 7.971], [1.263, 2.184, 7.973], [5.041, 4.362, 7.973], [-1.255, 6.545, 7.974], [1.262, 0.73, 8.452], [1.261, 5.091, 8.454], [2.522, 2.91, 8.455], [3.78, 0.73, 8.456], [-1.255, 5.091, 8.457], [3.781, 5.088, 8.454], [0.003, 2.911, 8.456], [6.297, 0.731, 8.452], [5.038, 2.91, 8.458], [1.261, 0.73, 9.56], [1.259, 5.09, 9.56], [2.516, 2.911, 9.561], [3.776, 0.735, 9.563], [-1.255, 5.096, 9.563], [3.78, 5.082, 9.561], [0.002, 2.914, 9.562], [5.039, 2.909, 9.564], [6.294, 0.727, 9.559], [5.424, 0.69, 12.802], [-0.24, 3.961, 12.806], [3.536, 3.96, 12.803], [1.651, 0.689, 12.803], [5.422, 2.87, 15.526], [-0.241, 6.14, 15.525], [1.647, 2.87, 15.525], [3.535, 6.14, 15.524], [-0.257, 3.968, 18.325], [1.631, 0.697, 18.325], [3.52, 3.968, 18.325], [5.408, 0.697, 18.325], [5.398, 2.883, 21.139], [3.51, 6.154, 21.139], [1.622, 2.884, 21.139], [-0.267, 6.155, 21.14]]}}, {"contact_face": "(0001)", "contact_strains_percent": [4.4, 4.4], "area_angstrom2": 38.4, "formula": "C140H14Y18", "electron_barrier_eV": 3.61, "hole_barrier_eV": 1.68, "interface_energy_J_per_m2": -0.0, "k_mesh": [6, 6, 1], "largest_force_eV_per_angstrom": 0.157, "relaxation_settled": true, "thickest_mixed_layer_angstrom": 0.0, "contact_atoms": 18, "contact_atoms_over_3.6_angstrom_from_the_semiconductors": 18, "structure_from_the_learned_potential": {"lattice_angstrom": [[-1.259, 6.541, 0.0], [-5.035, -4.361, 0.0], [-1.684, -4.367, 40.28]], "species": ["Y", "Y", "Y", "Y", "Y", "Y", "H", "H", "H", "H", "H", "H", "H", "C", "C", "C", "C", "C", "C", "C", "C", "C", "C", "C", "C", "C", "C", "C", "C", "C", "C", "C", "C", "C", "C", "C", "C", "C", "C", "C", "C", "C", "C", "C", "C", "C", "C", "C", "C", "C", "C", "C", "C", "C", "C", "C", "C", "C", "C", "C", "C", "C", "C", "C", "C", "C", "C", "C", "C", "C", "C", "C", "C", "C", "C", "C", "C", "C", "C", "C", "C", "C", "C", "C", "C", "C", "C", "C", "C", "C", "C", "C", "C", "C", "C", "C", "C", "C", "C", "C", "C", "C", "C", "C", "C", "C", "C", "C", "C", "C", "C", "C", "C", "C", "C", "C", "C", "C", "C", "C", "C", "C", "C", "C", "C", "C", "C", "C", "C", "C", "C", "C", "C", "C", "C", "C", "C", "C", "C", "C", "C", "C", "C", "C", "C", "C", "C", "C", "C", "C", "C", "C", "C", "H", "H", "H", "H", "H", "H", "H", "Y", "Y", "Y", "Y", "Y", "Y", "Y", "Y", "Y", "Y", "Y", "Y"], "cartesian_positions_angstrom": [[-3.366, -1.429, -16.945], [-5.86, 1.486, -16.947], [-2.089, 2.189, -16.946], [-2.511, 4.38, -14.32], [-5.03, -2.891, -14.26], [-3.771, 0.744, -14.264], [-3.778, 2.191, -11.611], [-5.042, -0.003, -11.616], [-1.256, 6.537, -11.611], [-3.766, -2.176, -11.61], [-2.516, 4.359, -11.611], [-2.506, -0.002, -11.607], [-1.264, 2.187, -11.61], [-5.035, -4.359, -10.497], [-3.778, 2.181, -10.497], [-5.036, 0.001, -10.502], [-3.774, -2.18, -10.497], [-1.257, 2.184, -10.497], [-2.516, 0.002, -10.493], [-2.517, 4.361, -10.495], [-2.517, -1.452, -10.02], [-5.035, 2.908, -10.02], [-3.778, 0.726, -10.021], [-1.256, 0.73, -10.022], [-1.257, 5.088, -10.022], [-2.518, 2.906, -10.021], [-5.033, -1.452, -10.022], [-1.26, 0.728, -8.473], [-5.036, 2.909, -8.472], [-2.515, -1.451, -8.471], [-1.258, 5.089, -8.473], [-3.776, 0.727, -8.471], [-2.516, 2.907, -8.473], [-5.035, -1.453, -8.473], [-3.776, -0.726, -7.96], [-1.256, -0.724, -7.959], [-5.037, -2.906, -7.96], [-1.257, 3.635, -7.962], [-2.518, 1.455, -7.959], [-3.775, 3.635, -7.963], [-5.035, 1.456, -7.961], [-5.034, -2.904, -6.418], [-3.775, -0.723, -6.418], [-1.258, -0.725, -6.418], [-3.776, 3.636, -6.42], [-1.261, 3.635, -6.42], [-5.034, 1.454, -6.418], [-2.517, 1.456, -6.417], [-3.776, 2.183, -5.906], [-2.516, 0.003, -5.904], [-1.258, 6.543, -5.909], [-2.518, 4.362, -5.906], [-5.036, -0.001, -5.907], [-3.775, -2.177, -5.906], [-1.258, 2.182, -5.905], [-3.778, 2.183, -4.366], [-2.517, 0.0, -4.363], [-2.515, 4.361, -4.367], [0.002, 0.002, -4.368], [-3.777, -2.177, -4.367], [-5.035, 0.002, -4.367], [-1.26, 2.183, -4.366], [-5.036, -1.452, -3.853], [-1.258, 5.09, -3.853], [-3.776, 0.729, -3.854], [-5.036, 2.911, -3.854], [-1.257, 0.728, -3.854], [-2.519, 2.908, -3.853], [-2.516, -1.455, -3.854], [-5.036, -1.454, -2.313], [-1.259, 5.088, -2.313], [-3.777, 0.727, -2.313], [-5.036, 2.907, -2.313], [-1.259, 0.727, -2.313], [-2.518, 2.907, -2.313], [-2.518, -1.454, -2.313], [-3.777, -0.727, -1.799], [-5.036, 1.454, -1.799], [-2.518, 1.454, -1.799], [-3.777, 3.634, -1.799], [-5.036, -2.907, -1.799], [-1.259, 3.634, -1.799], [-1.259, -0.727, -1.799], [-3.777, -0.727, -0.257], [-5.036, 1.454, -0.257], [-2.518, 1.454, -0.257], [-3.777, 3.634, -0.257], [-5.036, -2.907, -0.257], [-1.259, 3.634, -0.257], [-1.259, -0.727, -0.257], [-2.518, 0.0, 0.257], [-3.777, 2.18, 0.257], [-1.259, 2.18, 0.257], [-2.518, 4.361, 0.257], [-3.777, -2.18, 0.257], [-5.036, 0.0, 0.257], [-1.259, 6.541, 0.257], [-2.518, 0.0, 1.799], [-3.777, 2.18, 1.799], [-1.259, 2.18, 1.799], [-2.518, 4.361, 1.799], [-3.777, -2.18, 1.799], [-5.036, 0.0, 1.799], [-1.259, 6.541, 1.799], [-1.259, 0.727, 2.313], [-2.518, 2.907, 2.313], [-5.036, -1.454, 2.313], [-1.259, 5.088, 2.313], [-2.518, -1.454, 2.313], [-3.777, 0.727, 2.313], [-5.036, 2.907, 2.313], [-1.26, 0.726, 3.853], [-2.517, 2.908, 3.854], [-5.034, -1.454, 3.854], [-1.26, 5.088, 3.852], [-2.519, -1.454, 3.853], [-3.778, 0.731, 3.854], [-5.035, 2.91, 3.854], [-1.26, -0.728, 4.367], [-1.257, 3.635, 4.365], [-3.775, 3.634, 4.367], [-5.038, -2.907, 4.364], [-2.517, 1.454, 4.366], [-3.777, -0.724, 4.366], [-5.037, 1.456, 4.366], [-1.26, 3.636, 5.906], [-5.038, -2.902, 5.907], [-3.777, 3.631, 5.909], [-2.52, 1.452, 5.908], [-1.256, -0.725, 5.908], [-5.036, 1.455, 5.906], [-3.779, -0.73, 5.907], [-1.263, 2.183, 6.42], [-3.776, -2.183, 6.423], [-2.519, -0.003, 6.419], [-6.292, 2.185, 6.418], [-5.035, 0.001, 6.419], [-3.777, 2.178, 6.42], [-2.52, 4.362, 6.418], [-2.518, 0.002, 7.969], [-3.778, -2.18, 7.974], [-1.26, 2.182, 7.971], [-3.776, 2.182, 7.97], [-5.03, -0.003, 7.97], [-5.039, -4.357, 7.968], [-2.52, 4.361, 7.968], [-1.257, 5.088, 8.436], [-5.036, 2.907, 8.444], [-2.519, -1.452, 8.444], [-2.518, 2.908, 8.445], [-1.262, 0.73, 8.447], [-5.038, -1.455, 8.45], [-3.775, 0.729, 8.444], [-1.255, 5.086, 9.552], [-5.034, 2.896, 9.558], [-2.508, -1.442, 9.557], [-2.517, 2.916, 9.558], [-1.254, 0.728, 9.56], [-5.049, -1.449, 9.564], [-3.78, 0.725, 9.558], [-3.773, -2.179, 12.203], [-2.516, 1.457, 12.201], [-1.26, 5.09, 12.271], [-0.427, 0.751, 14.892], [-4.182, 0.002, 14.891], [-2.952, 3.63, 14.894], [-1.258, 5.098, 17.721], [-2.519, 1.462, 17.73], [-3.778, -2.169, 17.729], [-2.939, 3.65, 20.499], [-4.2, 0.015, 20.508], [-0.422, 0.74, 20.501]]}, "structure_relaxed_in_r2scan": {"lattice_angstrom": [[-1.259, 6.541, 0.0], [-5.035, -4.361, 0.0], [-1.793, -4.348, 41.329]], "species": ["Y", "Y", "Y", "Y", "Y", "Y", "H", "H", "H", "H", "H", "H", "H", "C", "C", "C", "C", "C", "C", "C", "C", "C", "C", "C", "C", "C", "C", "C", "C", "C", "C", "C", "C", "C", "C", "C", "C", "C", "C", "C", "C", "C", "C", "C", "C", "C", "C", "C", "C", "C", "C", "C", "C", "C", "C", "C", "C", "C", "C", "C", "C", "C", "C", "C", "C", "C", "C", "C", "C", "C", "C", "C", "C", "C", "C", "C", "C", "C", "C", "C", "C", "C", "C", "C", "C", "C", "C", "C", "C", "C", "C", "C", "C", "C", "C", "C", "C", "C", "C", "C", "C", "C", "C", "C", "C", "C", "C", "C", "C", "C", "C", "C", "C", "C", "C", "C", "C", "C", "C", "C", "C", "C", "C", "C", "C", "C", "C", "C", "C", "C", "C", "C", "C", "C", "C", "C", "C", "C", "C", "C", "C", "C", "C", "C", "C", "C", "C", "C", "C", "C", "C", "C", "C", "H", "H", "H", "H", "H", "H", "H", "Y", "Y", "Y", "Y", "Y", "Y", "Y", "Y", "Y", "Y", "Y", "Y"], "cartesian_positions_angstrom": [[-3.353, -1.449, -17.558], [-5.873, 1.459, -17.554], [-2.095, 2.187, -17.555], [-2.584, 4.39, -14.857], [-5.1, -2.874, -14.869], [-3.841, 0.753, -14.871], [-3.779, 2.181, -11.621], [-5.04, 0.001, -11.623], [-1.258, 6.539, -11.623], [-3.784, -2.181, -11.623], [-2.522, 4.363, -11.621], [-2.522, -0.006, -11.623], [-1.266, 2.179, -11.623], [-5.036, -4.359, -10.516], [-3.78, 2.177, -10.514], [-5.036, 0.001, -10.516], [-3.781, -2.181, -10.516], [-1.262, 2.18, -10.516], [-2.521, 0.0, -10.516], [-2.519, 4.361, -10.51], [-2.522, -1.453, -10.029], [-5.036, 2.908, -10.03], [-3.778, 0.726, -10.028], [-1.261, 0.725, -10.03], [-1.258, 5.089, -10.029], [-2.522, 2.905, -10.028], [-5.038, -1.452, -10.03], [-1.26, 0.728, -8.481], [-5.036, 2.907, -8.48], [-2.522, -1.453, -8.478], [-1.264, 5.09, -8.479], [-3.779, 0.727, -8.478], [-2.519, 2.906, -8.478], [-5.041, -1.453, -8.48], [-3.782, -0.728, -7.968], [-1.263, -0.724, -7.966], [-5.037, -2.907, -7.967], [-1.262, 3.636, -7.968], [-2.518, 1.453, -7.967], [-3.777, 3.634, -7.967], [-5.038, 1.453, -7.966], [-5.036, -2.906, -6.424], [-3.778, -0.728, -6.426], [-1.26, -0.726, -6.423], [-3.776, 3.635, -6.424], [-1.258, 3.635, -6.424], [-5.036, 1.456, -6.423], [-2.519, 1.453, -6.424], [-3.776, 2.18, -5.912], [-2.52, -0.001, -5.913], [-1.259, 6.542, -5.913], [-2.517, 4.362, -5.909], [-5.034, 0.002, -5.913], [-3.776, -2.18, -5.913], [-1.26, 2.18, -5.912], [-3.776, 2.18, -4.37], [-2.518, -0.002, -4.371], [-2.52, 4.359, -4.366], [-0.002, -0.002, -4.37], [-3.778, -2.183, -4.37], [-5.039, -0.002, -4.37], [-1.26, 2.18, -4.37], [-5.036, -1.455, -3.856], [-1.261, 5.087, -3.856], [-3.778, 0.725, -3.857], [-5.036, 2.904, -3.856], [-1.26, 0.726, -3.856], [-2.518, 2.905, -3.854], [-2.521, -1.456, -3.856], [-5.036, -1.454, -2.313], [-1.259, 5.088, -2.313], [-3.777, 0.727, -2.313], [-5.036, 2.907, -2.313], [-1.259, 0.727, -2.313], [-2.518, 2.907, -2.313], [-2.518, -1.454, -2.313], [-3.777, -0.727, -1.799], [-5.036, 1.454, -1.799], [-2.518, 1.454, -1.799], [-3.777, 3.634, -1.799], [-5.036, -2.907, -1.799], [-1.259, 3.634, -1.799], [-1.259, -0.727, -1.799], [-3.777, -0.727, -0.257], [-5.036, 1.454, -0.257], [-2.518, 1.454, -0.257], [-3.777, 3.634, -0.257], [-5.036, -2.907, -0.257], [-1.259, 3.634, -0.257], [-1.259, -0.727, -0.257], [-2.518, 0.0, 0.257], [-3.777, 2.18, 0.257], [-1.259, 2.18, 0.257], [-2.518, 4.361, 0.257], [-3.777, -2.18, 0.257], [-5.036, 0.0, 0.257], [-1.259, 6.541, 0.257], [-2.518, 0.0, 1.799], [-3.777, 2.18, 1.799], [-1.259, 2.18, 1.799], [-2.518, 4.361, 1.799], [-3.777, -2.18, 1.799], [-5.036, 0.0, 1.799], [-1.259, 6.541, 1.799], [-1.259, 0.727, 2.313], [-2.518, 2.907, 2.313], [-5.036, -1.454, 2.313], [-1.259, 5.088, 2.313], [-2.518, -1.454, 2.313], [-3.777, 0.727, 2.313], [-5.036, 2.907, 2.313], [-1.257, 0.728, 3.854], [-2.518, 2.908, 3.855], [-5.034, -1.453, 3.856], [-1.26, 5.089, 3.855], [-2.518, -1.452, 3.855], [-3.777, 0.727, 3.855], [-5.035, 2.911, 3.854], [-1.259, -0.726, 4.367], [-1.258, 3.636, 4.367], [-3.776, 3.636, 4.367], [-5.035, -2.907, 4.368], [-2.516, 1.453, 4.368], [-3.776, -0.726, 4.368], [-5.036, 1.456, 4.365], [-1.259, 3.633, 5.91], [-5.035, -2.909, 5.91], [-3.775, 3.635, 5.91], [-2.519, 1.453, 5.912], [-1.26, -0.728, 5.91], [-5.037, 1.454, 5.909], [-3.779, -0.727, 5.91], [-1.257, 2.18, 6.421], [-3.777, -2.181, 6.421], [-2.519, -0.002, 6.421], [-6.296, 2.18, 6.421], [-5.036, 0.0, 6.422], [-3.778, 2.181, 6.422], [-2.516, 4.361, 6.421], [-2.517, -0.002, 7.97], [-3.776, -2.18, 7.972], [-1.257, 2.181, 7.97], [-3.775, 2.181, 7.971], [-5.035, -0.001, 7.974], [-5.034, -4.362, 7.973], [-2.516, 4.363, 7.972], [-1.257, 5.087, 8.459], [-5.035, 2.908, 8.454], [-2.517, -1.456, 8.456], [-2.516, 2.909, 8.457], [-1.258, 0.726, 8.458], [-5.034, -1.454, 8.46], [-3.775, 0.726, 8.458], [-1.258, 5.086, 9.57], [-5.047, 2.9, 9.561], [-2.516, -1.462, 9.564], [-2.518, 2.909, 9.564], [-1.258, 0.726, 9.565], [-5.034, -1.447, 9.567], [-3.774, 0.722, 9.566], [-3.728, -2.213, 12.771], [-2.468, 1.418, 12.77], [-1.208, 5.054, 12.765], [-0.439, 0.714, 15.452], [-4.216, -0.012, 15.453], [-2.956, 3.622, 15.451], [-1.3, 5.082, 18.208], [-2.558, 1.449, 18.207], [-3.817, -2.187, 18.207], [-3.029, 3.645, 21.016], [-4.286, 0.012, 21.012], [-0.511, 0.74, 21.016]]}}], "run_times": ["structure search with the learned potential PET-MAD, 2 runs (172 to 222 atoms): 1,268 to 2,444 s each on 16 vCPUs (AMD EPYC).", "r²SCAN relaxation in our DFT code, 2 runs (172 to 222 atoms): 229 to 346 s each on 16 vCPUs (AMD EPYC).", "r²SCAN single point in our DFT code, 2 runs (172 to 222 atoms): 410 to 511 s each on 16 vCPUs (AMD EPYC)."]}